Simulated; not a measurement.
{"formula": "Y2ScHf3N6", "space_group": "C2/m", "property": "Bader charges", "method": {"name": "r²SCAN, with Bader's analysis of the density", "program": "our DFT code", "known_error": "In our tests on over 100 crystals, our DFT code's and VASP's mean charges of an element differed by 0.01 e in the median, and by about 0.3 e at most, in perchlorates, where our DFT code's match a calculation with all the electrons."}, "notes": ["A Bader charge is not an oxidation state: in a salt it's usually smaller, and in an alloy it also counts how the atoms share the space.", "Our own script averages the atoms' charges, and gives any maximum of the density on a bond between two like atoms of a non-metal or metalloid to those atoms.", "Electrons between the atoms, as in an electride, count as an atom's unless the density has a maximum there.", "The values leave out spin–orbit coupling."], "structure": {"cell": {"a": 14.326, "b": 3.263, "c": 6.579, "beta": 103.83}, "sites": [["Y", "4i", 0.3348, 0, 0.6696], ["Sc", "2a", 0, 0, 0], ["Hf", "2c", 0, 0, 0.5], ["Hf", "4i", 0.3356, 0, 0.1656], ["N", "4i", 0.1608, 0, 0.5969], ["N", "4i", 0.1676, 0, 0.0676], ["N", "4i", 0.4948, 0, 0.2519]], "relaxed_in": "r²SCAN", "starting_structure": "a calculated one from the Alexandria database"}, "values": {"mean_charges_e": {"Y": 1.8, "Sc": 1.75, "Hf": 2.18, "N": -1.98}, "mean_basin_volumes_Å3": {"Y": 12.5, "Sc": 9.6, "Hf": 11.1, "N": 13.6}}, "ground_state": {"method": "r²SCAN", "program": "our DFT code", "energy_above_hull_meV_per_atom": 19, "magnetic_order": "none"}, "run_times": {"this_property": ["Our DFT code, r²SCAN single point with Bader charges (12 atoms, 600 k-points): 15 s on 16 vCPUs (AMD EPYC)."]}}